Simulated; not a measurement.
{"material": "amorphous La₂Si₂O₇", "defect": "B in place of Si", "method": "These results are calculated by density functional theory, in the hybrid HSE06 unless a key names another functional. The film is modelled by 6 periodic cells, with no surface, which were chosen from 8 for a low energy, a wide gap and few dangling bonds. First the learned potential PET-MAD-S 1.6 quenched them from the melt at about 70 K/ps, with springs to keep hot anions from pairing. r²SCAN then aged each by keeping whichever of over 100 local disturbances lowered it, and r²SCAN+rVV10 relaxed it to zero stress. Plain r²SCAN then relaxed its atoms once more. Each site is a random Si atom of a cell. The film only relaxes about the defect, and isn't melted or annealed with it, so an impurity that was there during growth may be bonded otherwise. Our plane-wave PAW DFT code relaxed each charge at fixed volume and spin, first in r²SCAN (500 eV) from distorted starts and from the neighbouring charges' structures, and then in HSE06 (450 eV) from the best of those, at Γ. Spin–orbit coupling and zero-point motion are left out. Charged cells have Kumagai and Oba's correction, and vertical levels that of Gake et al., both in our own code, with the film's dielectric constants from perturbation theory in r²SCAN, at Γ in one to three of its cells.", "known_error": "In our tests, mostly on vacancies, H and main-group guests in oxides and nitrides, a site's thermodynamic level in HSE06 moved by 0.05 eV in VASP at the same structures (root mean square), by 0.2 in a cell four times as large, and by 0.2 with 60% more starts, which moved a mean of six sites by 0.1. Most hardly moved, and a few by 1 eV or more. Those starts moved HSE06's vertical levels by 0.4 eV, and formation energies in both HSE06 and r²SCAN by 0.2, apart from two sites in Si₃N₄. Where we compared them, HSE06's gaps of such cells lay from about 1.5 eV under measured ones (SiO₂ and AlN) to about 1 over (Nb₂O₅), so whether a level near an edge is in a real film's gap isn't settled.", "check_against_measurements": "In HSE06, eleven vertical levels in amorphous oxides were 0.9 eV from measured absorption, photoemission and detrapping energies (root mean square), which misses our bar of 0.6, though an absorption also has the attraction that these leave out. The error in a change was 1.2 eV, against 2.1 for predicting none. HSE06's thermodynamic levels in two silicate glasses failed against redox potentials in melts: under 80% of pairs were in order, and changes were worse than predicting none. A melt compensates each charge and these cells don't, and the errors follow the defect's charge, by about 1 eV for each unit.", "definitions": "A level is the Fermi level at which two relaxed charges are equal in energy, whatever barrier lies between them. A vertical level keeps the atoms of its first charge, and has no attraction between electron and hole. Each method's edges are its own highest filled and lowest empty levels of the same cell with nothing added. They can be tail states, and they and the film's own traps can lie on the miscoordinated atoms that a fast quench leaves. U is the level at which a charge gains an electron less that at which it loses one. It is given only at sites where every carrier is on or beside the defect, and the spin on the B changes in both steps with no bond between anions made or broken, so its mean needn't be the difference of the mean levels. A carrier counts as spread if under about half of it lies in a sphere of 15 atoms' volume. So small a cell can't hold a shallow, hydrogen-like state. A state with no unpaired electron is spin-restricted. Each method has its own state of each charge, which is the lowest that it found, except that one with a spread carrier has to be 0.7 eV lower to count, and one with a carrier trapped elsewhere 0.5 eV. Charges that weren't tried can be lower, as the film itself can trap further carriers. A bond is any contact within 0.45 Å of the covalent radii's sum that no third atom bridges at over 80°. Formation energies have the Fermi level at the method's own valence edge, and exchange atoms with α-rhombohedral B and Si. They leave out what the glass itself gained, where undoing the defect shows a gain. If the B held all the change, its formal valence would be the charge plus 4.", "charges_tried": ["0", "−1"], "sites": 6, "levels": [{"charges": "0/−1", "above_valence_edge_in_hse06_ev": {"mean": 1.24, "standard_deviation": 0.22, "sites": 6}, "below_conduction_edge_in_hse06_ev": {"mean": 4.59, "standard_deviation": 0.27, "sites": 6}, "above_valence_edge_by_site_in_hse06_ev": [1.41, 0.95, 1.2, 1.5, 1.03, 1.37], "above_valence_edge_where_all_carriers_are_on_or_beside_the_defect_in_hse06_ev": {"mean": 1.19, "standard_deviation": 0.23, "sites": 4}, "above_valence_edge_in_r2scan_ev": {"mean": 0.5, "standard_deviation": 0.2, "sites": 6}, "notes_on_hse06": ["At 4 of the 6 sites the spin changes on the atoms beside the B, and hardly on the B itself.", "At 2 of the 6 sites a carrier lies mainly on the film's atoms beyond the defect's first neighbours at charge 0, in a trap that the film has anyway or that the defect made."]}], "vertical_levels": [{"from_charge": "0", "to_charge": "−1", "above_valence_edge_in_hse06_ev": {"mean": 3.04, "standard_deviation": 0.29, "sites": 4}, "below_conduction_edge_in_hse06_ev": {"mean": 2.8, "standard_deviation": 0.4, "sites": 4}, "above_valence_edge_by_site_in_hse06_ev": [3.12, 2.67, null, null, 3.01, 3.36], "notes_on_hse06": ["At 2 of the 6 sites there is no value, as a carrier lay away from the defect, the orbital nearest the gap wasn't the defect's, the changed state wasn't found on it, or a calculation failed. The mean leaves such sites out."]}, {"from_charge": "−1", "to_charge": "0", "above_valence_edge_in_hse06_ev": {"mean": -0.14, "sites": 1}, "below_conduction_edge_in_hse06_ev": {"mean": 6.3, "sites": 1}, "above_valence_edge_by_site_in_hse06_ev": [-0.14, null, null, null, null, null], "notes_on_hse06": ["At 1 of the 6 sites it lies within the valence band.", "At 5 of the 6 sites there is no value, as a carrier lay away from the defect, the orbital nearest the gap wasn't the defect's, the changed state wasn't found on it, or a calculation failed. The mean leaves such sites out."]}], "states_in_hse06": [{"charge": "0", "sites_by_where_its_carriers_lie": {"on or beside the defect": 4, "some trapped elsewhere in the film": 2}, "sites_where_it_is_the_lowest_of_the_charges_tried_somewhere_in_the_gap": 6, "sites_by_unpaired_electrons": {"1": 6}, "sites_by_element_with_most_spin": {"O": 6}, "the_guests_spin_and_bonds_are_of": "the 4 of these sites with no carrier elsewhere", "spin_on_the_added_B_where_the_state_has_unpaired_electrons": {"mean": -0.01, "standard_deviation": 0.01, "sites": 4}, "bonds_of_the_added_B": {"O": {"mean_number": 3.5, "mean_length_angstrom": 1.43}}, "formation_energy_in_r2scan_ev": {"mean": 3.34, "standard_deviation": 0.38, "sites": 6}}, {"charge": "−1", "sites_where_it_is_the_lowest_of_the_charges_tried_somewhere_in_the_gap": 6, "sites_by_unpaired_electrons": {"0": 6}, "bonds_of_the_added_B": {"O": {"mean_number": 3.3, "mean_length_angstrom": 1.42}}, "formation_energy_in_r2scan_ev": {"mean": 3.84, "standard_deviation": 0.41, "sites": 6}}], "film": {"cells": 6, "atoms_in_a_cell": {"La": 20, "O": 70, "Si": 20}, "atoms_of_all_its_cells_by_number_of_bonds_in_r2scan": {"La": {"6": 12, "7": 42, "8": 59, "9": 7}, "O": {"2": 26, "3": 247, "4": 147}, "Si": {"4": 120}}, "density_in_r2scan_rvv10_g_per_cm3": 4.7, "static_dielectric_constant_in_r2scan": 13.55, "electronic_dielectric_constant_in_r2scan": 3.26, "gap_in_hse06_ev": 5.83, "gap_in_r2scan_ev": 4.61, "cells_found_to_trap_one_hole_stably_with_nothing_added_in_hse06": "6 of 6", "level_of_that_hole_above_valence_edge_in_hse06_ev": {"mean": 1.02, "standard_deviation": 0.19, "sites": 6}, "cells_found_to_trap_one_electron_stably_with_nothing_added_in_hse06": "6 of 6", "level_of_that_electron_above_valence_edge_in_hse06_ev": {"mean": 5.15, "standard_deviation": 0.28, "sites": 6}}, "run_times": ["a batch of r²SCAN relaxations in our DFT code, 61 runs (110 atoms): 13 to 1,069 s each on 16 vCPUs (AMD EPYC, Intel Xeon).", "a batch of HSE06 relaxations in our DFT code, 25 runs (110 atoms): 51 to 1,418 s each on 16 vCPUs (AMD EPYC, Intel Xeon).", "a batch of HSE06 single points in our DFT code, 4 runs (110 atoms): 35 to 3,399 s each on 16 vCPUs (AMD EPYC)."]}